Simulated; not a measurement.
{"material": "amorphous SiO₂/largely crystalline HfO₂ with an oxide layer of 50% La and 50% Li", "family": "dipole layers between amorphous silica and largely crystalline hafnia", "design": {"dopant": "La", "codopant": "Li", "share": 50}, "added_cations_1e14_per_cm2": {"La": 3.63, "Li": 3.63}, "method": "Learned potentials made this structure. NEP89 quenched the two films, and PET-MAD relaxed them, and then, with every mass set to 25 u, melted the middle of the stack at 5000 K, held it at 3200 K for 4.5 ps, cooled it to 1400 K in 9 ps and then to 100 K, and relaxed it. r²SCAN at 500 eV (PAW, Γ point, dipole correction) then relaxed it for up to 12 steps, towards 0.12 eV/Å. Atoms tagged 0 stayed where the potentials put them, and those tagged 2 moved as one body. The undoped stacks' and crystalline oxides' values were calculated beforehand in the DFT code, with the same PAW files. A threshold shift is the vacuum step of a blank, which is the same stack with a layer of HfO₂, less this stack's.", "check_against_measurements": "This method missed its check: for six elements, differences between mean shifts were 0.32 V off, where 0.25 was allowed and predicting no change gives 0.44. That supports a large change's direction, and not its size. The other quantities are unchecked. No measured shift was compared for Li.", "limits": "There is no silicon channel, gate metal or fixed charge, and the layer was put at the interface by hand. The potentials have no explicit long-range electrostatics. PET-MAD's energies favour large dipoles more than r²SCAN's do, so it probably exaggerates differences between layers. The slab's free faces can set its gap. The melt's height is fixed by an assumed volume for each oxide, which the added thickness mostly repeats.", "note": "This is one small glass. Its step scatters from glass to glass by 0.6 to 1.2 V, depending on the layer, so only the mean of many is a prediction. A state's shares are as the DFT code divides it among the atoms, and another division would give other shares.", "zero_of_the_shifts": "The blank only adds HfO₂ to HfO₂, which should shift nothing, yet its vacuum step lies 0.26 ± 0.05 V from that of the stack with no layer, for an unknown cause. So the zero of these shifts is unsure by about that much, and those from the blank were mostly more negative than the measured ones.", "threshold_shift_of_all_cells_V": {"mean": -0.989, "standard_error": 0.079, "cells": 128, "mean_from_the_stack_with_no_layer": -0.724}, "r2SCAN": {"vacuum_step_hafnia_less_silica_eV": 0.703, "slab_gap_eV": 3.521, "highest_filled_state_shares": {"O": 0.96, "Si": 0.0, "Hf": 0.04, "La": 0.0, "Li": 0.0}, "lowest_empty_state_shares": {"O": 0.71, "Si": 0.2, "Hf": 0.01, "La": 0.05, "Li": 0.03}, "threshold_shift_V": -2.702, "largest_force_left_eV_per_angstrom": 0.063, "dopants": {"La": {"effective_coordination_number": 5.18, "oxygen_bond_angstrom": 2.404, "share_of_its_oxygens_on_Si": 0.35, "share_of_its_oxygens_on_Hf": 0.65}, "Li": {"effective_coordination_number": 3.03, "oxygen_bond_angstrom": 1.911, "share_of_its_oxygens_on_Si": 0.33, "share_of_its_oxygens_on_Hf": 0.75}}, "Si_O_Si_bridges": 43, "oxygens_on_one_Si": 10, "O_O_bonds": 0}, "HSE06_on_that_structure": {"vacuum_step_hafnia_less_silica_eV": 0.695, "slab_gap_eV": 4.446}, "structure_from_the_learned_potentials": {"cell_angstrom": [10.5, 10.5, 28.0], "elements": "O O O O Si O O Si O O O Si O O Si O O Si O O O O O O O O O O Si O Si O Si O O Si O Si O O O O Si O Si O O Si O O Si Si Si O O Si O O O O O Si Si O Si Si O Si Si Si O O O O O O O O O O O Hf Hf O Hf Hf O O O O O O O O O O O O O Hf O Hf O Hf O O O Hf O O O O Hf O O O O O Hf O Hf O Hf Hf Hf Hf Hf Hf Hf Hf O O O Hf Hf O O Hf O O O Hf O Hf O O La La Li O O La Li O Li Li O O La O", "tags": "1011110101001111001100110100100110001000100101010101011100000001010010011121111122212121112221212222221212111222111122121121111121221222222211121111111111111111", "positions_angstrom": [[1.248, 2.088, 9.556], [8.316, 8.392, 5.29], [3.183, 3.158, 10.986], [0.475, 9.33, 12.196], [0.68, 1.755, 15.628], [5.825, 5.222, 13.688], [6.318, 6.711, 5.112], [1.833, 2.292, 11.042], [1.421, 1.264, 5.366], [6.576, 0.356, 10.111], [6.534, 1.057, 5.791], [5.37, 5.598, 5.804], [5.38, 8.505, 10.756], [4.288, 4.896, 9.245], [8.559, 5.786, 11.634], [0.687, 3.222, 11.757], [9.181, 1.003, 5.432], [1.27, 0.757, 8.663], [6.161, 10.271, 12.66], [9.045, 1.672, 11.654], [0.269, 9.429, 5.566], [5.67, 9.144, 5.598], [6.966, 6.177, 11.448], [3.515, 7.321, 9.251], [2.613, 5.385, 7.407], [5.553, 4.015, 11.341], [7.86, 4.992, 7.968], [8.038, 2.604, 7.149], [4.515, 3.619, 10.172], [3.978, 0.631, 5.567], [2.709, 4.539, 6.022], [9.147, 6.014, 10.101], [3.955, 7.685, 10.799], [3.137, 3.019, 6.32], [5.168, 0.045, 7.864], [8.206, 8.943, 8.191], [1.241, 9.996, 9.689], [0.126, 0.5, 5.949], [1.202, 4.577, 5.43], [2.591, 0.856, 7.736], [2.032, 0.864, 11.78], [9.595, 8.329, 7.612], [6.825, 8.054, 5.873], [4.33, 6.358, 11.658], [2.78, 1.459, 6.235], [5.087, 2.459, 9.173], [8.992, 4.563, 5.628], [5.633, 5.451, 12.133], [10.44, 6.802, 5.638], [4.256, 0.307, 10.448], [10.389, 5.257, 6.111], [1.684, 9.821, 11.284], [3.793, 6.082, 8.247], [9.191, 6.556, 12.868], [9.445, 3.544, 9.643], [5.558, 10.09, 11.22], [3.939, 5.173, 5.135], [8.042, 10.459, 7.625], [7.034, 8.044, 7.502], [0.086, 0.824, 7.562], [4.993, 6.322, 7.204], [9.786, 8.22, 5.997], [7.77, 4.099, 6.618], [8.134, 8.667, 9.74], [9.235, 4.966, 8.837], [5.256, 0.861, 9.251], [6.305, 4.276, 5.96], [5.329, 0.082, 6.241], [9.599, 3.094, 11.202], [7.97, 1.132, 6.513], [10.423, 5.112, 7.745], [2.847, 8.674, 11.417], [4.627, 7.692, 14.565], [4.973, 3.861, 19.114], [5.774, 7.331, 22.834], [9.929, 7.588, 19.049], [7.069, 7.307, 19.145], [9.778, 3.534, 19.192], [4.548, 0.208, 19.246], [5.958, 6.297, 16.714], [8.537, 2.08, 21.072], [1.817, 9.076, 22.46], [4.403, 0.328, 21.361], [4.555, 7.364, 19.202], [9.651, 3.83, 21.361], [5.74, 5.769, 18.678], [5.815, 5.574, 20.878], [4.398, 1.869, 17.294], [10.026, 9.538, 16.977], [0.783, 6.253, 14.845], [8.216, 7.326, 22.886], [2.964, 0.327, 22.885], [3.288, 5.578, 21.073], [3.366, 5.713, 17.031], [0.524, 7.329, 22.832], [7.46, 2.345, 17.687], [5.774, 3.827, 22.836], [0.566, 9.076, 20.875], [2.965, 3.827, 22.888], [1.816, 5.577, 22.46], [8.216, 0.327, 22.884], [7.069, 9.076, 22.462], [8.588, 7.255, 15.626], [1.817, 2.075, 22.46], [3.065, 4.736, 14.701], [0.565, 5.578, 20.874], [9.831, 0.424, 19.185], [0.619, 9.265, 18.682], [8.729, 4.199, 12.05], [3.288, 2.079, 21.072], [8.539, 9.077, 21.071], [8.536, 5.578, 21.07], [8.53, 7.05, 17.756], [10.124, 1.926, 16.973], [0.956, 3.263, 15.102], [10.054, 5.403, 16.891], [8.215, 3.829, 22.888], [5.815, 2.069, 20.878], [1.708, 4.922, 16.206], [0.564, 2.068, 20.876], [4.619, 5.927, 15.252], [7.043, 0.254, 18.966], [7.067, 2.076, 22.462], [5.957, 9.021, 18.751], [3.331, 0.116, 17.424], [9.415, 5.698, 14.803], [0.743, 2.168, 18.81], [8.859, 3.782, 17.42], [4.402, 3.829, 21.364], [5.766, 1.918, 18.729], [2.965, 7.327, 22.886], [5.816, 9.075, 20.878], [2.17, 8.802, 17.574], [9.653, 0.328, 21.359], [7.068, 5.577, 22.462], [3.288, 9.077, 21.071], [0.524, 3.829, 22.83], [4.403, 7.329, 21.361], [5.775, 0.328, 22.834], [0.524, 0.328, 22.832], [8.56, 3.887, 15.273], [8.431, 0.325, 17.507], [7.553, 8.903, 17.353], [9.653, 7.328, 21.359], [1.894, 0.512, 18.833], [7.484, 0.545, 15.716], [8.758, 9.846, 11.616], [6.525, 8.856, 15.117], [1.922, 3.871, 13.577], [1.78, 3.48, 17.741], [4.892, 9.359, 17.026], [0.045, 9.02, 14.739], [6.807, 7.385, 9.897], [10.237, 0.988, 14.55], [3.344, 7.441, 17.786], [3.625, 3.556, 17.796], [8.588, 9.413, 13.765], [7.703, 5.16, 18.184], [8.119, 1.884, 14.133], [1.939, 0.81, 15.992]]}, "structure_after_r2SCAN": {"cell_angstrom": [10.5, 10.5, 28.0], "elements": "O O O O Si O O Si O O O Si O O Si O O Si O O O O O O O O O O Si O Si O Si O O Si O Si O O O O Si O Si O O Si O O Si Si Si O O Si O O O O O Si Si O Si Si O Si Si Si O O O O O O O O O O O Hf Hf O Hf Hf O O O O O O O O O O O O O Hf O Hf O Hf O O O Hf O O O O Hf O O O O O Hf O Hf O Hf Hf Hf Hf Hf Hf Hf Hf O O O Hf Hf O O Hf O O O Hf O Hf O O La La Li O O La Li O Li Li O O La O", "tags": "1011110101001111001100110100100110001000100101010101011100000001010010011121111122212121112221212222221212111222111122121121111121221222222211121111111111111111", "positions_angstrom": [[1.234, 2.104, 9.531], [8.316, 8.392, 5.29], [3.133, 3.215, 10.942], [0.379, 9.527, 12.227], [0.224, 2.633, 15.363], [5.616, 5.502, 13.632], [6.318, 6.711, 5.112], [1.786, 2.345, 11.026], [1.421, 1.264, 5.366], [6.492, 0.398, 10.108], [6.534, 1.057, 5.791], [5.37, 5.598, 5.804], [5.267, 8.572, 10.741], [4.314, 4.93, 9.25], [8.458, 5.997, 11.49], [0.634, 3.281, 11.718], [9.181, 1.003, 5.432], [1.27, 0.757, 8.663], [5.967, 10.436, 12.617], [8.777, 1.91, 11.647], [0.269, 9.429, 5.566], [5.67, 9.144, 5.598], [6.83, 6.202, 11.26], [3.474, 7.362, 9.183], [2.613, 5.385, 7.407], [5.483, 4.039, 11.404], [7.86, 4.992, 7.968], [8.038, 2.604, 7.149], [4.492, 3.647, 10.178], [3.978, 0.631, 5.567], [2.709, 4.539, 6.022], [9.131, 6.107, 9.996], [3.841, 7.751, 10.749], [3.137, 3.019, 6.32], [5.168, 0.045, 7.864], [8.206, 8.943, 8.191], [1.186, 10.013, 9.68], [0.126, 0.5, 5.949], [1.202, 4.577, 5.43], [2.591, 0.856, 7.736], [2.015, 0.924, 11.76], [9.595, 8.329, 7.612], [6.825, 8.054, 5.873], [4.187, 6.388, 11.546], [2.78, 1.459, 6.235], [5.07, 2.51, 9.155], [8.992, 4.563, 5.628], [5.514, 5.561, 12.055], [10.44, 6.802, 5.638], [4.15, 0.362, 10.359], [10.389, 5.257, 6.111], [1.594, 9.889, 11.285], [3.793, 6.082, 8.247], [8.927, 6.99, 12.621], [9.436, 3.58, 9.643], [5.421, 10.16, 11.182], [3.939, 5.173, 5.135], [8.042, 10.459, 7.625], [7.034, 8.044, 7.502], [0.086, 0.824, 7.562], [4.993, 6.322, 7.204], [9.786, 8.22, 5.997], [7.77, 4.099, 6.618], [8.084, 8.729, 9.744], [9.235, 4.966, 8.837], [5.211, 0.91, 9.222], [6.305, 4.276, 5.96], [5.329, 0.082, 6.241], [9.533, 3.227, 11.228], [7.97, 1.132, 6.513], [10.423, 5.112, 7.745], [2.717, 8.707, 11.364], [4.366, 8.213, 14.099], [4.517, 4.699, 18.832], [5.306, 8.205, 22.556], [9.482, 8.441, 18.802], [6.572, 8.132, 18.933], [9.322, 4.368, 18.919], [4.082, 1.085, 18.947], [5.487, 7.275, 16.475], [8.069, 2.953, 20.794], [1.349, 9.95, 22.182], [3.935, 1.201, 21.083], [4.057, 8.256, 18.91], [9.182, 4.703, 21.083], [5.208, 6.629, 18.408], [5.347, 6.448, 20.6], [3.999, 2.711, 16.962], [9.568, 10.361, 16.754], [0.438, 7.313, 14.842], [7.748, 8.199, 22.608], [2.496, 1.201, 22.607], [2.82, 6.452, 20.794], [3.062, 6.473, 16.804], [0.055, 8.203, 22.554], [7.011, 3.153, 17.373], [5.306, 4.701, 22.558], [0.098, 9.949, 20.597], [2.496, 4.701, 22.61], [1.348, 6.451, 22.182], [7.747, 1.2, 22.606], [6.601, 9.95, 22.183], [7.969, 7.808, 15.502], [1.349, 2.949, 22.182], [2.661, 5.542, 14.452], [0.097, 6.452, 20.596], [9.386, 1.263, 18.909], [0.18, 10.108, 18.423], [8.772, 4.466, 12.009], [2.819, 2.952, 20.794], [8.071, 9.95, 20.793], [8.068, 6.452, 20.792], [8.033, 7.858, 17.584], [9.704, 2.765, 16.718], [0.538, 4.151, 14.874], [9.7, 6.143, 16.691], [7.747, 4.702, 22.61], [5.347, 2.943, 20.6], [1.347, 5.779, 16.005], [0.096, 2.942, 20.598], [4.327, 6.556, 14.975], [6.573, 1.107, 18.694], [6.599, 2.949, 22.184], [5.488, 9.86, 18.504], [2.91, 0.999, 17.149], [9.097, 6.514, 14.677], [0.3, 3.017, 18.556], [8.389, 4.614, 17.175], [3.934, 4.702, 21.086], [5.331, 2.777, 18.455], [2.496, 8.2, 22.608], [5.347, 9.949, 20.6], [1.645, 9.655, 17.117], [9.185, 1.202, 21.081], [6.599, 6.451, 22.184], [2.819, 9.951, 20.793], [0.056, 4.703, 22.552], [3.934, 8.203, 21.083], [5.307, 1.202, 22.556], [0.055, 1.201, 22.554], [8.192, 4.701, 15.036], [7.974, 1.145, 17.251], [7.127, 9.72, 17.168], [9.185, 8.202, 21.081], [1.446, 1.337, 18.524], [7.054, 1.278, 15.431], [8.618, 10.004, 11.741], [6.198, 9.489, 14.948], [1.641, 4.464, 13.41], [1.386, 4.299, 17.509], [4.39, 10.146, 16.755], [0.159, 9.843, 14.806], [6.668, 7.539, 9.795], [9.819, 1.862, 14.279], [3.063, 8.417, 17.275], [3.215, 4.394, 17.516], [8.54, 9.8, 13.838], [7.176, 5.965, 17.898], [7.666, 2.696, 13.912], [1.499, 1.659, 15.675]]}, "run_times": ["melt and quench of 2 cells with the learned potential PET-MAD, 64 runs (160 atoms): 3,018 to 5,734 s each on 4 vCPUs (AMD EPYC, Intel Xeon).", "r²SCAN relaxation, 128 runs (160 atoms): 147 to 932 s each on 16 vCPUs (AMD EPYC, Intel Xeon).", "HSE06 single point, 4 runs (160 atoms): 391 to 880 s each on 16 vCPUs (AMD EPYC, Intel Xeon)."]}